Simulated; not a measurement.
{"formula": "Y2PdGa12", "space_group": "P4/nbm", "property": "orbital make-up of the electronic states", "method": {"name": "r²SCAN, with Löwdin's projections of the states", "program": "our DFT code", "known_error": "In our tests on 61 crystals, our DFT code and VASP agreed within 0.05 eV on a centre and 1 point on a share nine times in ten, but another choice of orbitals often changes a share by 10 to 60% of itself, and typically moves a centre by 0.1 eV, or by 0.3 for an early metal's d and 0.7 for a metal's p."}, "notes": ["Our DFT code projects the states on free atoms' orbitals, made orthogonal by Löwdin's method, and our own script averages over energy, so counts and shares are approximate.", "A shell's centre is the mean energy of the middle 80% of its filled states, over all its element's atoms, and its marks are the means around their 10% and 90% points. Its count includes its share of the bonds, so a formally empty shell has one too.", "Energies are from the Fermi level, and states are counted down to −12 eV, or −17 for Y 4d, Ga 4s and Ga 4p. A shell may have gaps between its marks, so its centre is a mean and needn't be a level. Weight in a distant band can pull a mark far out, and the centre too.", "Densities of states are of both spins, and are converged to about 5%, except beside narrow peaks and in dips. Those at the Fermi level are averaged over about 0.1 eV, so beside a steep edge they take in its tail.", "The rest of the states lies in shells that aren't named, such as most elements' outer s, or in no orbital, as between the atoms. Most metals' empty p shells aren't projected on, so their neighbours' counts and shares take in part of that weight.", "The d shell of Y is wide enough to take in part of the neighbours' states, so its weight in the filled states and at the Fermi level can be too high."], "structure": {"origin_choice": 2, "cell": {"a": 6.034, "c": 15.263}, "sites": [["Y", "4h", 0.75, 0.25, 0.246], ["Pd", "2c", 0.75, 0.25, 0], ["Ga", "4g", 0.25, 0.25, 0.1884], ["Ga", "4g", 0.25, 0.25, 0.3462], ["Ga", "8m", 0.0003, 0.9997, 0.0904], ["Ga", "8m", 0.0827, 0.9173, 0.5695]], "relaxed_in": "r²SCAN", "starting_structure": "a calculated one from the Alexandria database"}, "values": {"filled_shells": {"Y 4d": {"electrons_per_atom": 2.1, "centre_eV": -2.75, "lower_mark_eV": -7.5, "upper_mark_eV": -0.6}, "Pd 4d": {"electrons_per_atom": 9.2, "centre_eV": -4.42, "lower_mark_eV": -6.1, "upper_mark_eV": -2.7}, "Ga 4s": {"electrons_per_atom": 1.0, "centre_eV": -6.79, "lower_mark_eV": -10.4, "upper_mark_eV": -2.2}, "Ga 4p": {"electrons_per_atom": 2.1, "centre_eV": -3.91, "lower_mark_eV": -8.8, "upper_mark_eV": -1.0}}, "states_at_the_fermi_level_per_eV_per_atom": 0.24, "mean_states_per_eV_per_atom_in_ranges_from_the_fermi_level": {"−1.5 to 0 eV": 0.31, "−0.3 to 0 eV": 0.21, "0 to 0.3 eV": 0.21, "0 to 1.5 eV": 0.34}, "shares_at_the_fermi_level_percent": {"Ga 4p": 53, "Y 4d": 21, "Ga 4s": 19, "Pd 4d": 3, "the rest": 4}, "states_at_the_fermi_level_per_eV_per_atom_of_its_element": {"Y 4d": 0.37, "Pd 4d": 0.11, "Ga 4s": 0.057, "Ga 4p": 0.16}}, "ground_state": {"method": "r²SCAN", "program": "our DFT code", "energy_above_hull_meV_per_atom": 0, "magnetic_order": "none"}, "notes_on_the_results": {"notes": ["Within 1.5 eV of the Fermi level the density of states, per eV and atom and averaged over about 0.1 eV, is highest (0.56) at the upper end of that range. Within 1.5 eV of the Fermi level it is lowest (0.18) at −0.25 eV."]}, "run_times": {"this_property": ["Our DFT code, r²SCAN single point with density of states (30 atoms, 108 k-points, 605-point k-mesh for the density of states): 57 s on 16 vCPUs (AMD EPYC)."]}}